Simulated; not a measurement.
{"formula": "Ag2ZnSnTe4", "space_group": "I-4", "property": "dielectric response", "method": {"name": "r²SCAN perturbation theory for the field, and r²SCAN+rVV10 finite displacements for the vibrations, at 0 K", "program": "dft"}, "notes": ["In our tests on crystals that have gaps under 1.5 eV and no Pb or Bi, the electronic permittivity was up to 40% off.", "The indices and the reflectance, at normal incidence, hold well below the gap and above the vibrations, and the polarisability is by Clausius and Mossotti's relation. A single permittivity is a mean over directions, and the single index and the reflectance follow from the mean electronic permittivity. The principal indices are listed lowest first, and the birefringence is their spread.", "Tensors have x along a and y in the plane of a and b, and a Born tensor is that of the atom at its site's listed position, with a row for each direction of the field. An element's sites are numbered in the structure's order.", "The listed frequencies are harmonic, at Γ and transverse, with each degenerate set given once. Stability away from Γ wasn't calculated.", "The static permittivity is for a cell that keeps its shape, so it leaves out any part from a piezoelectric strain.", "The remaining notes are on the crystal's structure and ground state.", "The ground state's two gaps alone don't show whether spin–orbit coupling has inverted the bands.", "r²SCAN+rVV10 puts Cu's and Ag's filled d levels too high, so such a compound's gap is typically 0.6 to 1.1 eV too narrow, and can close.", "With spin–orbit coupling a gap in r²SCAN+rVV10 is usually too narrow, unless the bands are inverted, so it needn't be nearer the real one than the gap without."], "caution": "Some of these results are doubtful; see the notes after them.", "values": {"static_permittivity": 13.3, "electronic_permittivity": 11.2, "ionic_permittivity": 2.06, "refractive_index": 3.35, "principal_refractive_indices": [3.323, 3.323, 3.395], "birefringence": 0.072, "reflectance_below_the_gap": 0.292, "electronic_polarisability_Å3_per_formula_unit": 46.6, "static_permittivity_tensor": [[13.0, 0, 0], [0, 13.0, 0], [0, 0, 13.9]], "electronic_permittivity_tensor": [[11.0, 0, 0], [0, 11.0, 0], [0, 0, 11.5]], "born_charges_e": [{"site": "Ag1", "mean": 1.11, "tensor": [[1.18, 0.21, 0], [-0.21, 1.18, 0], [0, 0, 0.98]]}, {"site": "Ag2", "mean": 1.17, "tensor": [[1.16, -0.08, 0], [0.08, 1.16, 0], [0, 0, 1.21]]}, {"site": "Zn", "mean": 2.09, "tensor": [[2.05, 0.41, 0], [-0.41, 2.05, 0], [0, 0, 2.17]]}, {"site": "Sn", "mean": 2.77, "tensor": [[2.65, -0.08, 0], [0.08, 2.65, 0], [0, 0, 3.01]]}, {"site": "Te", "mean": -1.79, "tensor": [[-1.94, 0, 0.51], [0.23, -1.58, 0.1], [0.43, 0.2, -1.84]]}], "infrared_active_frequencies_cm-1": [26, 45, 55, 57, 110, 122, 131, 136, 173, 176, 180, 183], "permittivity_that_each_adds": [0.04, 0.01, 0.02, 0.01, 0.15, 0.0, 0.35, 0.23, 0.23, 0.54, 0.31, 0.16], "other_optical_frequencies_cm-1": [122, 125, 137], "highest_polar_longitudinal_frequency_cm-1": 190}, "structure": {"cell": {"a": 6.388, "c": 12.38}, "sites": [["Ag", "2a", 0, 0, 0], ["Ag", "2c", 0, 0.5, 0.25], ["Zn", "2b", 0, 0, 0.5], ["Sn", "2d", 0, 0.5, 0.75], ["Te", "8g", 0.241, 0.2419, 0.3806]], "relaxed_in": "r²SCAN+rVV10", "starting_structure": "a calculated one, made by putting other elements into a structure from the Materials Project or the Crystallography Open Database and relaxing it with the learned potential PET-OMat"}, "ground_state": {"method": "r²SCAN+rVV10", "program": "dft", "energy_above_hull_meV_per_atom": 18, "magnetic_order": "none"}, "notes_on_the_results": {"notes": ["The least direct gap is only 0.43 eV in r²SCAN, whose gaps are usually too narrow, so the electronic permittivity and the figures that follow from it may be too large. In our tests r²SCAN's ε∞ was 7% above measurement in GaAs, but 29% in Cu₂O, whose band edge has d states.", "Of the 2.06 that the ions add to the mean permittivity, 0.54 comes from the vibration at 176 cm⁻¹ (kinetic energy 60% Zn and 37% Te), 0.35 from that at 131 cm⁻¹ (58% Te and 38% Ag) and 0.31 from that at 180 cm⁻¹ (54% Sn and 42% Te). The lowest vibration that adds 0.1 or more is at 110 cm⁻¹ (66% Ag and 19% Te), and adds 0.15. The polar vibrations' mean frequency, weighted by what each adds and taken over inverse squares, is 153 cm⁻¹. That leaves out those under 110 cm⁻¹, which together add only 0.08.", "The lowest optical vibration's kinetic energy is 52% Ag and 42% Te, and the highest one's 56% Sn and 42% Te.", "Spin–orbit coupling may invert the bands, and these values, which leave it out, could then be far off."], "on_the_method": {"known_error": "In our tests against measurements, in r²SCAN, electronic permittivities over 5, in transition metals' compounds, were typically 16% too high (12 crystals), and static ones under 20 in those compounds were 13% off (10, mostly measured at room temperature)."}}, "run_times": {"this_property": ["r²SCAN+rVV10 finite-difference Γ-point phonons with their ground state (8 atoms, 144 k-points): 2.0 min on 16 vCPUs (AMD EPYC).", "r²SCAN DFPT permittivity and Born charges with their ground state (8 atoms, 144 k-points, further k-points of its own for the field's response): 7.0 min on 4 vCPUs (Intel Xeon 6975P-C).", "Together these used 60 vCPU-minutes."]}}